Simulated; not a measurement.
{"property": "XPS core-level shifts at a defect", "host": "α-Al₂O₃", "formula": "Al2O3", "space_group": "R-3c", "defect": "Ca on a site of Al next to La on a site of Al", "symbol": "Ca_Al–La_Al(-1)", "charge": -1, "series": ["Core-level shifts of Ca in α-Al₂O₃", "Core-level shifts of the host's atoms around a guest on a site of Al next to La on a site of Al in α-Al₂O₃"], "method": "Every value is calculated by DFT, and not measured, in the plane-wave PAW program VASP 6.6.1. The cell has 190 sites, on a lattice from r²SCAN in our DFT code, with one mean-value k-point, a cutoff of 410 eV and the PAW files Al_GW, Ca_sv, La and O. The start is the lowest state of this charge in an earlier search of many sites, shapes and spins, in r²SCAN and HSE06. Its relaxation is in the meta-GGA r²SCAN, as a closed shell. That state's bonds, charges and core levels are used to choose at most three atoms, within 5.5 Å of the defect. On that structure, r²SCAN, the screened hybrid HSE06 and the GGA PBEsol give each one's binding energy as the difference of two total energies (ΔSCF), without and with a whole core hole. Its electron leaves the cell, the valence electrons relax, and the atoms and the other core electrons are held. The hole has no spin, and there is no spin–orbit coupling. Such an energy holds a constant of the PAW file, so only its shift is given, from a reference in the same supercell. Our own code aligns each cell with the perfect one by its far atoms' core levels, and takes out the potential of a charged defect's images, as Kumagai and Oba's point charges (Phys. Rev. B 89, 195205) in the crystal's calculated static permittivity. Bader charges are from critic2, with the smooth valence density summed in the whole density's basins, so they can differ from all-electron ones. The warm-ups start from neutral atoms' density, which in a charged cell draws a harmless warning from VASP's mixer (BRMIX).", "definitions": "A positive shift is to a higher binding energy. It's that between two peaks of one sample, with one Fermi level, in the limit of few defects. A defect that moves the Fermi level also moves all the peaks together, which isn't counted. A charged defect's own potential is counted, with no screening by free carriers or by a nearby defect of the other sign. The initial-state part is from the Kohn–Sham core level in the ground state, and the screening part is the rest, which is negative where the electrons screen the hole better than at the reference. The final state is the one that an SCF with a closed shell reached, and there are no satellites, widths or intensities. Few atoms lie beside a dilute defect, so a shift doesn't show that its peak could be seen. A small v is a vacancy.", "lab_check": "This method missed its lab check, whose mark was a mean miss of 25%. On 36 shifts of a host's atom with one or two known bonds changed, r²SCAN's mean miss was 0.63 eV, or 56% of the measured shifts' mean size (59% in HSE06 and 52% in PBEsol). Of the 34 that were measured at 0.3 eV or more, it gave 33 the right sign and 1 almost no shift, but it gave the smaller shift of Si–H in silicon the wrong sign. All are lines of O, C, Si, Ge or As, so no metal's line was checked, and none was measured at a lone defect in a bulk crystal. They are of the same bond at a surface, at an interface or in a film, where its strain, screening and charge differ. Our shift was too large in 13 of the 14 where our defect was charged (mostly O–H), and too small in 15 of the 22 where it was neutral. On 6 shifts between two forms of a guest, mostly in heavily doped or implanted samples, r²SCAN's mean miss was 2.55 eV (89%), with every sign right. Most of that miss is from two shifts in SiO₂ between forms of opposite charge, which it made about 2.5 times too large.", "known_error": "In our tests in r²SCAN, a cell about twice as large moved 35 shifts at 16 charged defects by a mean 0.02 eV (1.5% of their mean size) and at most 0.08, and 12 shifts at 6 neutral ones by a mean 0.04 eV (6%) and at most 0.15, at a deep defect in silicon. A cutoff of 600 eV with harder PAW files for the light elements moved 20 shifts by a mean 0.01 eV (0.7%). Like atoms' core levels in the perfect cells differ by up to 0.04 eV, and mostly by under 0.01, so a shift of under 0.1 eV means little. Searching 61 defects again, with three times the random moves, found a lower state at 7 of their 183 stable charges (4%).", "notes": ["La's own line isn't given, as charge that falls into its 4f shell splits that line.", "In our tests on a few gas molecules, the frozen core of this PAW file for Al put two Al 2p shifts a mean 0.15 eV (12%) off all-electron ΔSCF's in PySCF."], "lines": [{"line": "Ca 2p", "atom": "Ca1", "which": "the defect's own Ca", "neighbours_in_r²SCAN": "6 O at 2.05 to 2.35 Å", "Bader_charge_in_r²SCAN_e": 1.49, "against": "the line of Ca_Al(-1) in the same crystal", "shift_eV": {"r²SCAN": 0.16, "HSE06": 0.17, "PBEsol": 0.14}, "agreement_between_methods": "The three methods agree on the sign. They span 0.03 eV, or 19% of their mean size.", "parts_in_r²SCAN_eV": {"initial_state": 0.23, "screening": -0.07}, "alignment_and_images_included_in_r²SCAN_eV": 0.18, "reference_sites_in_r²SCAN": [{"neighbours": "6 O at 2.08 to 2.29 Å", "Bader_charge_e": 1.49}]}, {"line": "O 1s", "atom": "O6", "which": "the O whose bonds the defect changes most, or one of several such, which is on or near a site of its own, 2.1 Å from the nearest part of the defect", "neighbours_in_r²SCAN": "2 Al at 1.78 to 1.89 Å, 1 La at 2.12 Å and 1 Ca at 2.24 Å", "Bader_charge_in_r²SCAN_e": -1.52, "against": "the line of O in the perfect crystal", "shift_eV": {"r²SCAN": -1.63, "HSE06": -1.6, "PBEsol": -1.55}, "agreement_between_methods": "The three methods agree on the sign. They span 0.08 eV, or 5% of their mean size.", "parts_in_r²SCAN_eV": {"initial_state": -1.36, "screening": -0.27}, "alignment_and_images_included_in_r²SCAN_eV": -0.15, "reference_sites_in_r²SCAN": [{"neighbours": "4 Al at 1.86 to 1.97 Å", "Bader_charge_e": -1.67}]}, {"line": "Al 2p", "atom": "Al17", "which": "of the Al at and around the defect, the one with the largest initial-state shift, which is on or near a site of its own, 3.0 Å from the nearest part of the defect", "neighbours_in_r²SCAN": "6 O at 1.78 to 2.04 Å", "Bader_charge_in_r²SCAN_e": 2.51, "against": "the line of Al in the perfect crystal", "shift_eV": {"r²SCAN": -0.62, "HSE06": -0.63, "PBEsol": -0.61}, "agreement_between_methods": "The three methods agree on the sign. They span 0.02 eV, or 3% of their mean size.", "parts_in_r²SCAN_eV": {"initial_state": -0.58, "screening": -0.04}, "alignment_and_images_included_in_r²SCAN_eV": -0.14, "reference_sites_in_r²SCAN": [{"neighbours": "6 O at 1.86 to 1.97 Å", "Bader_charge_e": 2.51}]}], "structure_in_r²SCAN": {"shape": "One Ca lies 0.30 Å from a 6-fold site of Al, with 6 O at 2.05 to 2.35 Å. One La lies 0.57 Å from a 6-fold site of Al, with 10 O at 2.12 to 3.04 Å. Those two atoms are 3.35 Å apart.", "largest_force_eV_per_Å": 0.02, "triplet_above_the_closed_shell_at_this_structure_and_k_point_eV": 6.83, "nearest_and_most_shifted_atoms": {"columns": "atom, x, y and z (Å from the defect's middle), Bader charge (e), and initial-state shift (eV; Al 2p, Ca 2p and O 1s) from its own site in the perfect crystal, or for one of the defect's own atoms from its reference", "rows": ["Ca1 1.190 -0.703 0.944 +1.49 +0.23", "La2 -1.190 0.703 -0.943 +2.04 –", "O3 3.158 -0.773 1.530 -1.62 -1.14", "O4 0.040 -2.321 1.578 -1.62 -1.14", "O5 0.247 1.127 1.447 -1.62 -0.67", "O6 -0.172 -1.149 -0.773 -1.52 -1.36", "O7 -3.326 0.637 -0.651 -1.58 -0.68", "O8 -0.281 2.642 -0.660 -1.58 -0.75", "O9 1.844 0.717 -0.765 -1.64 -0.71", "O10 2.075 -1.996 -0.804 -1.63 -1.20", "O11 0.307 0.661 -2.921 -1.62 -0.87", "O12 -2.049 -0.579 -2.917 -1.63 -0.76", "O13 -1.953 2.089 -2.901 -1.63 -0.72", "O14 -1.950 -0.692 1.381 -1.67 +0.00", "Al15 3.600 -2.031 0.146 +2.51 -0.58", "O16 -2.174 2.122 1.412 -1.67 -0.01", "Al17 -1.250 -2.190 0.193 +2.51 -0.58"]}, "references": {"Ca_Al(-1)": "One Ca lies on a 6-fold site of Al, with 6 O at 2.08 to 2.29 Å."}, "primitive_cell_Å": ["-4.7596 0.0000 0.0000", "2.3798 -4.1219 0.0000", "-2.3798 1.3740 4.3321"], "supercell_matrix": [[-2, -3, -1], [0, 2, -1], [3, 0, -1]], "nearest_image_Å": 12.7}, "run_times": ["r²SCAN relaxation in VASP, with core levels and a triplet's single point, 2 runs (190 atoms): 769 to 842 s each on 16 vCPUs (Intel Xeon).", "r²SCAN relaxation of the perfect cell in VASP, with core levels and Bader charges (190 atoms): 284 s on 16 vCPUs (AMD EPYC).", "r²SCAN single point in VASP, and its Bader charges in critic2, 3 runs (190 atoms): 166 to 257 s each on 16 vCPUs (AMD EPYC).", "r²SCAN single points without a core hole and with each, in VASP, from a semilocal warm-up, 4 runs (190 atoms): 305 to 941 s each on 16 vCPUs (AMD EPYC, Intel Xeon).", "HSE06 single point without a core hole, in VASP, from a semilocal warm-up, 3 runs (190 atoms): 979 to 1,376 s each on 16 vCPUs (AMD EPYC).", "HSE06 single point with a core hole, in VASP, from a semilocal warm-up, 6 runs (190 atoms): 978 to 1,738 s each on 16 vCPUs (AMD EPYC, Intel Xeon).", "PBEsol single points without a core hole and with each, in VASP, from a semilocal warm-up, 4 runs (190 atoms): 177 to 485 s each on 16 vCPUs (AMD EPYC, Intel Xeon).", "PBEsol single point without a core hole, in VASP, from a semilocal warm-up (190 atoms): 63 s on 16 vCPUs (Intel Xeon)."]}